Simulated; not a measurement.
{"formula": "SnTeS4", "space_group": "P2/m", "property": "Bader charges", "method": {"name": "r²SCAN+rVV10, with Bader's analysis of the density", "program": "our DFT code", "known_error": "In our tests on over 100 crystals, our DFT code's and VASP's mean charges of an element differed by 0.01 e in the median, and by about 0.3 e at most, in perchlorates, where our DFT code's match a calculation with all the electrons."}, "notes": ["Sites are numbered by element in the order of the structure's list, and are given only where an element's atoms differ by 0.05 e or more.", "A Bader charge is not an oxidation state: in a salt it's usually smaller, and in an alloy it also counts how the atoms share the space.", "Our own script averages the atoms' charges, and gives any maximum of the density on a bond between two like atoms of a non-metal or metalloid to those atoms.", "The values leave out spin–orbit coupling.", "The remaining notes are on the crystal's structure and ground state.", "Without spin–orbit coupling, a narrow gap in r²SCAN+rVV10 of a compound of Sb, Te, Hg or Tl can be too wide as well as too narrow."], "caution": "The crystal's structure or ground state is in some doubt; see the notes after the results.", "structure": {"cell": {"a": 6.479, "b": 3.724, "c": 5.955, "beta": 89.96}, "sites": [["Sn", "1a", 0, 0, 0], ["Te", "1e", 0.5, 0.5, 0], ["S", "2m", 0.3214, 0, 0.2562], ["S", "2n", 0.1561, 0.5, 0.7513]], "relaxed_in": "r²SCAN+rVV10", "starting_structure": "a calculated one from the Open Quantum Materials Database"}, "values": {"mean_charges_e": {"Sn": 1.67, "Te": 1.25, "S": -0.73}, "charges_of_unlike_sites_e": {"S1": -0.69, "S2": -0.77}, "mean_basin_volumes_Å3": {"Sn": 14.7, "Te": 19.4, "S": 27.4}}, "ground_state": {"method": "r²SCAN+rVV10", "program": "our DFT code", "energy_above_hull_meV_per_atom": 57, "magnetic_order": "none"}, "notes_on_the_results": {"notes": ["The remaining notes are on the crystal's structure and ground state.", "The crystal's relaxation moved far from the starting structure."]}, "run_times": {"this_property": ["Our DFT code, r²SCAN+rVV10 single point with Bader charges (6 atoms, 280 k-points): 14 s on 4 vCPUs (AMD EPYC)."]}}